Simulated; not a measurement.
{"formula": "Ag2HgGeS4", "space_group": "I-42m", "property": "Seebeck coefficient against doping and temperature", "of": {"carriers": "holes"}, "method": {"name": "Boltzmann equation at a constant relaxation time, on HSE06's bands with spin–orbit coupling, as our own script fitted them to its levels and r²SCAN's", "program": "The DFT code and BoltzTraP2 26.3.1", "known_error": "In our tests on 16 doped crystals with gaps under 1 eV in r²SCAN, it missed 66 measured coefficients by 20 μV/K in the median, and nine in ten by under 70."}, "notes": ["BoltzTraP2 interpolated the bands from 175 k-points that symmetry leaves distinct, and misses further points near the edges by about 1 meV.", "Each mass is that of one parabolic band with as many holes and the same conductivity or Seebeck coefficient.", "The values without an axis are for grains of all orientations side by side.", "While one sign of carrier conducts, the coefficient depends on how the relaxation time changes with energy, and not on its length. The second set of values has scattering in proportion to the density of states, which in doped crystals missed measurements by more, nearly always falling short, and sometimes had the wrong sign.", "Doping only moves the Fermi level in the static crystal's bands, which is crude at 10²¹ per cm³. Phonon drag and polarons are left out, and whether the crystal can be so doped or so heated isn't calculated.", "The remaining notes are on the crystal's structure and ground state.", "r²SCAN puts Cu's and Ag's filled d levels too high, so such a compound's gap is typically 0.6 to 1.1 eV too narrow, and can close."], "caution": "Some of these results are doubtful; see the notes after them.", "values": {"net_doping_per_cm3": [1e+18, 1e+19, 1e+20, 1e+21], "seebeck_coefficient_microvolt_per_K": {"300 K": [562, 368, 197, 92], "600 K": [705, 508, 316, 152], "900 K": [760, 570, 373, 188]}, "seebeck_coefficient_with_scattering_by_density_of_states_microvolt_per_K": {"300 K": [446, 256, 98, 32], "600 K": [583, 386, 199, 70], "900 K": [354, 463, 274, 114]}, "seebeck_coefficient_by_axis_microvolt_per_K": {"a": {"300 K": [574, 380, 210, 94], "600 K": [715, 517, 324, 153], "900 K": [762, 572, 375, 186]}, "c": {"300 K": [542, 347, 173, 85], "600 K": [685, 488, 298, 149], "900 K": [754, 564, 368, 191]}}, "conductivity_over_relaxation_time_1e18_per_ohm_m_s": {"300 K": [0.031, 0.3, 2.9, 24], "600 K": [0.025, 0.25, 2.5, 22], "900 K": [0.021, 0.21, 2.1, 19]}, "conductivity_over_relaxation_time_by_axis_1e18_per_ohm_m_s": {"a": {"300 K": [0.028, 0.28, 2.8, 26], "600 K": [0.026, 0.26, 2.5, 23], "900 K": [0.022, 0.22, 2.2, 20]}, "c": {"300 K": [0.035, 0.35, 3.1, 19], "600 K": [0.024, 0.24, 2.3, 18], "900 K": [0.019, 0.19, 1.8, 16]}}, "undoped_seebeck_coefficient_microvolt_per_K": {"900 K": -488}, "undoped_seebeck_coefficient_with_scattering_by_density_of_states_microvolt_per_K": {"900 K": -656}, "undoped_seebeck_coefficient_by_axis_microvolt_per_K": {"a": {"900 K": -491}, "c": {"900 K": -480}}, "undoped_conductivity_over_relaxation_time_1e18_per_ohm_m_s": {"900 K": 0.0042}, "undoped_conductivity_over_relaxation_time_by_axis_1e18_per_ohm_m_s": {"a": {"900 K": 0.0044}, "c": {"900 K": 0.0036}}, "undoped_carriers_of_each_sign_per_cm3": {"900 K": 2.6e+16}, "fermi_level_below_the_valence_band_top_eV": {"300 K": [-0.09, -0.03, 0.05, 0.16], "600 K": [-0.26, -0.14, -0.02, 0.13], "900 K": [-0.47, -0.29, -0.11, 0.09]}, "conductivity_mass_in_electron_masses": {"300 K": [0.92, 0.93, 0.97, 1.2], "600 K": [1.1, 1.1, 1.1, 1.3], "900 K": [1.3, 1.3, 1.4, 1.5]}, "seebeck_mass_in_electron_masses": {"300 K": [1.7, 1.7, 2.0, 3.2], "600 K": [2.6, 2.6, 2.7, 3.1], "900 K": [2.8, 2.8, 2.8, 2.9]}, "highest_power_factor_over_relaxation_time_1e10_W_per_m_K2_s": {"300 K": 20, "600 K": 50, "900 K": 67}, "doping_at_that_power_factor_per_cm3": {"300 K": 1e+21, "600 K": 1e+21, "900 K": 1e+21}, "seebeck_coefficient_at_that_power_factor_microvolt_per_K": {"300 K": 92, "600 K": 152, "900 K": 188}, "with_a_coefficient_of_at_least_100_microvolt_per_K": {"highest_power_factor_over_relaxation_time_1e10_W_per_m_K2_s": {"300 K": 20}, "doping_at_that_power_factor_per_cm3": {"300 K": 8e+20}, "seebeck_coefficient_at_that_power_factor_microvolt_per_K": {"300 K": 101}}, "gap_of_these_bands_eV": 1.22}, "structure": {"cell": {"a": 5.627, "c": 11.701}, "sites": [["Ag", "4d", 0, 0.5, 0.25], ["Hg", "2a", 0, 0, 0], ["Ge", "2b", 0, 0, 0.5], ["S", "8i", 0.2232, 0.2232, 0.3837]], "relaxed_in": "r²SCAN", "starting_structure": "a calculated one from the Alexandria database"}, "ground_state": {"method": "r²SCAN", "program": "dft", "energy_above_hull_meV_per_atom": 11, "magnetic_order": "none"}, "notes_on_the_results": {"notes": ["The bands are r²SCAN's, corrected by a fit to HSE06's own levels at 38 k-points. Near the edges the fit misses a point that is left out of it by about 4 meV, on average.", "The bands have a gap of 1.22 eV, against a gap of 0.52 eV in r²SCAN with spin–orbit coupling.", "Within 0.3 eV of their top, the valence bands have maxima at Γ (one valley), at Γ (one valley, 0.03 eV lower) and at the zone-boundary point k = (0.5, 0.5, 0) (one valley, 0.11 eV lower). Here k is in the reciprocal axes of the conventional cell. Valleys with a barrier of under 15 meV between them count as one.", "At 900 K and light doping, the undoped crystal's own electrons and holes shrink the second set's values, which then hang on the gap.", "The undoped values hang on the gap, and the coefficient above all on the assumption that electrons and holes have the same relaxation time. At 900 K they hold only for a perfect crystal, since a real one's defects can outnumber so few carriers. At 300 and 600 K the gap is too wide for the sums to give them.", "The highest power factor is sought among the dopings of 10¹⁷ to 10²¹ per cm³ that give the coefficient the carriers' own sign, and leave the Fermi level within 0.5 eV of the gap. At 300, 600 and 900 K it is still rising at one of those limits. At 300 K its coefficient is under 100 μV/K in size, so the carriers' own conduction of heat would leave a poor thermoelectric.", "The remaining notes are on the crystal's structure and ground state.", "The crystal lies 11 meV per atom above another structure of this formula, one from the Materials Project in space group Pc."]}, "run_times": {"this_property": ["r²SCAN+SOC single point with band energies, 5 runs (8 atoms, 5×5×5 k-mesh): from 10 s (bands at 12 k-points) to 27 s (bands at 101 k-points) on 16 vCPUs (AMD EPYC), summing to 74 s.", "r²SCAN+SOC single point with band energies, 2 runs (8 atoms, 5×5×5 k-mesh): 19 s (bands at 6 k-points) and 20 s (bands at 2 k-points) on 4 vCPUs (AMD EPYC).", "Gaussian-process model of a hybrid's correction to the bands, 3 runs: 1 to 2 s each on 4 vCPUs (AMD EPYC), summing to 4 s.", "HSE06+SOC single point with band energies, 2 runs (8 atoms, 3×3×3 k-mesh, light settings): 89 s (bands at 14 k-points) and 1.9 min (bands at 18 k-points) on 16 vCPUs (AMD EPYC).", "BoltzTraP2, band interpolation and Boltzmann transport (8 atoms, 10 bands, 175 irreducible k-points): 8 s on 4 vCPUs (AMD EPYC).", "BoltzTraP2, band interpolation and search for valleys (8 atoms, 10 bands, 175 irreducible k-points): 8 s on 4 vCPUs (AMD EPYC).", "Together these used 77 vCPU-minutes."]}}